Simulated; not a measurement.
{"formula": "RbZn2MnCl8", "space_group": "P-1", "property": "orbital make-up of the electronic states", "method": {"name": "r²SCAN+U+rVV10 (U = 1.7 eV on Mn), with Löwdin's projections of the states", "program": "our DFT code", "known_error": "In our tests on eleven compounds of Cr to Ni, VASP's U, which acts on other orbitals than our DFT code's, gave the d states 1 to 9 points more of the valence edge, in one made the lowest empty state another band's, and moved the d states' centre up by up to 0.4 eV and the anion's p down by up to 0.6 in the five where those were compared, while another choice of orbitals often changes a share by 10 to 60% of itself."}, "notes": ["Our DFT code projects the states on free atoms' orbitals, made orthogonal by Löwdin's method, and our own script averages over energy, so counts and shares are approximate.", "A shell's centre is the mean energy of the middle 80% of its filled states, over all its element's atoms, and its marks are the means around their 10% and 90% points. Its count includes its share of the bonds, so a formally empty shell has one too.", "In our tests against measurement (in arXiv:1505.05245 and arXiv:2007.11150), r²SCAN put the d states of Zn and Cd 1.6 to 3.2 eV too high.", "Energies are from the valence-band top, and states are counted down to −12 eV, or −17 for Rb 4p, Zn 3d and Cl 3p. A shell may have gaps between its marks, so its centre is a mean and needn't be a level. Weight in a distant band can pull a mark far out, and the centre too.", "The U lowers the filled states of the shell that it acts on and raises the empty ones, so these figures depend on its size.", "The shares of the highest filled and the lowest empty state are means over any states that are degenerate with them. Those within 0.3 eV can differ, since a flatter band nearby can outweigh that state.", "The rest of the states lies in shells that aren't named, such as most elements' outer s, or in no orbital, as between the atoms. Most metals' empty p shells aren't projected on, so their neighbours' counts and shares take in part of that weight.", "These states are calculated without spin–orbit coupling, which would split Rb 4p.", "The remaining notes are on the crystal's structure and ground state.", "In our tests on five chlorides and bromides, the gap in r²SCAN with a U was up to 1.5 eV too narrow.", "r²SCAN+U+rVV10 can choose the wrong magnetic order, or give one to a crystal that really has none.", "With a U, an order of the d orbitals can distort a crystal far more than it really does."], "caution": "The crystal's structure or ground state is in some doubt; see the notes after the results.", "values": {"filled_shells": {"Rb 4p": {"electrons_per_atom": 6.0, "centre_eV": -8.87, "lower_mark_eV": -9.0, "upper_mark_eV": -8.8}, "Zn 3d": {"electrons_per_atom": 10.0, "centre_eV": -5.48, "lower_mark_eV": -5.7, "upper_mark_eV": -4.1}, "Mn 3d": {"electrons_per_atom": 5.1, "centre_eV": -3.97, "lower_mark_eV": -5.1, "upper_mark_eV": -1.6}, "Cl 3p": {"electrons_per_atom": 5.6, "centre_eV": -2.04, "lower_mark_eV": -4.6, "upper_mark_eV": -0.5}}, "shares_within_0.3_eV_of_the_valence_band_top_percent": {"Cl 3p": 94, "Mn 3d": 3, "Zn 3d": 2, "the rest": 1}, "shares_within_0.3_eV_of_the_conduction_band_bottom_percent": {"Cl 3p": 61, "Mn 3d": 35, "Zn 3d": 1, "the rest": 3}, "shares_of_the_highest_filled_state_percent": {"Cl 3p": 95, "Mn 3d": 3, "Zn 3d": 2, "the rest": 1}, "shares_of_the_lowest_empty_state_percent": {"Cl 3p": 57, "Mn 3d": 38, "Zn 3d": 1, "the rest": 4}, "other_spins_edge_below_the_valence_band_top_eV": 0.09, "other_spins_edge_above_the_conduction_band_bottom_eV": 2.75, "top_and_bottom_have_opposite_spins": false}, "structure": {"cell": {"a": 6.076, "b": 6.11, "c": 9.459, "alpha": 72.59, "beta": 74.98, "gamma": 61.65}, "sites": [["Rb", "1a", 0, 0, 0], ["Zn", "2i", 0.2375, 0.2305, 0.2644], ["Mn", "1h", 0.5, 0.5, 0.5], ["Cl", "2i", 0.135, 0.789, 0.6647], ["Cl", "2i", 0.223, 0.5624, 0.3452], ["Cl", "2i", 0.3324, 0.3197, 0.0204], ["Cl", "2i", 0.4321, 0.1514, 0.6512]], "relaxed_in": "r²SCAN+U+rVV10 (U = 1.7 eV on Mn)", "starting_structure": "a calculated one from the Alexandria database"}, "ground_state": {"method": "r²SCAN+U+rVV10", "program": "our DFT code", "energy_above_hull_meV_per_atom": 56, "magnetic_order": "ferromagnetic", "kind_of_order_is_decided_in_this_method": false}, "notes_on_the_results": {"notes": ["The highest energy at which Rb 4p holds most of the states is −8.78 eV, and the next band begins 2.85 eV above that.", "The remaining notes are on the crystal's structure and ground state.", "The crystal's relaxation moved far from the starting structure.", "The crystal's relaxation began in space group R-3 with 12 atoms in the primitive cell, and didn't keep that symmetry.", "The magnetic order is undecided, since the lowest states are too close to rank with confidence.", "The electrons with a U may settle in several states, and this is the lowest that a search found in this cell."]}, "run_times": {"this_property": ["Our DFT code, r²SCAN+U+rVV10 single point with density of states (12 atoms, 144 k-points, 847-point k-mesh for the density of states, spin-polarised): 2.8 min on 16 vCPUs (Intel Xeon)."]}}